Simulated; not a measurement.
{"series": "Core levels after adsorption of OHx on bare amorphous Al₂O₃", "what_changes": "the number of H", "about": "These values are gathered from the members' own records, and the series may have further members that aren't given here. A pair of members is compared in the methods that have both. The methods disagree on it if two put it in opposite orders, each by more than any stated margin, and it's otherwise too close to tell if one is within that margin. Signs are counted likewise. A percentage is null where the mean size is within the margin. Agreement between methods doesn't show that they're right.", "quantities": [{"quantity": "O 1s binding energy from the clean face's vacuum level, in eV", "methods_and_checks": ["Plane-wave PAW DFT in VASP 6.6.1, as the difference of total energies with and without a core hole, corrected on a surface for the hole's periodic images. Each functional takes the same structure, which r²SCAN+rVV10 in our DFT code relaxed, mostly from a learned potential's proposal. Each element's binding energies are tied to one measured line, so the functionals' agreement on their size shows little, and it's their changes between members that test them. The runs have a frozen core, and on our test molecules r²SCAN's 2p shifts of Al, Si, P and S were on average 6 to 7% larger than all-electron PySCF's, by up to 0.6 eV, and some metals' were off by as large a share or more. A small shift whose initial- and final-state parts nearly cancel can be off by a larger one. A member with unlike atoms of an element gives the sort that its note names. Unless the quantity names an element, that atom can be of another element from one member to the next, as the one that binds comes first. Outside metals each face has its own zero, its vacuum level, so a change of binding energy between faces includes that of their potentials, and spectra wouldn't show it as it stands. Members can differ in their site and coverage, and their own records have the known errors."], "members": [{"member": "O", "note": "1s of O, bonded to O and Al of the surface; its own record has a doubt. Its energy was slow to settle, probably as electrons drifted into a level that the hole pulls down, so every functional's value may include some or all of that transfer. Its values, but for PBEsol's, are from a second start, which stops sooner, with less transfer of electrons, and where a transfer is real the first may be the better.", "HSE06": 537.48}, {"member": "H2O", "note": "1s of O in H2O, bonded to 2 H, and to Al of the surface", "r²SCAN": 540.05, "HSE06": 540.03, "PBEsol": 539.89}]}, {"quantity": "shift from the substrate's own line, of a surface atom that the species has changed, in eV", "methods_and_checks": ["Plane-wave PAW DFT in VASP 6.6.1, as the difference of total energies with and without a core hole, corrected on a surface for the hole's periodic images. Each functional takes the same structure, which r²SCAN+rVV10 in our DFT code relaxed, mostly from a learned potential's proposal. Each element's binding energies are tied to one measured line, so the functionals' agreement on their size shows little, and it's their changes between members that test them. The runs have a frozen core, and on our test molecules r²SCAN's 2p shifts of Al, Si, P and S were on average 6 to 7% larger than all-electron PySCF's, by up to 0.6 eV, and some metals' were off by as large a share or more. A small shift whose initial- and final-state parts nearly cancel can be off by a larger one. A member with unlike atoms of an element gives the sort that its note names. Unless the quantity names an element, that atom can be of another element from one member to the next, as the one that binds comes first. Outside metals each face has its own zero, its vacuum level, so a change of binding energy between faces includes that of their potentials, and spectra wouldn't show it as it stands. Members can differ in their site and coverage, and their own records have the known errors."], "members": [{"member": "O", "note": "1s of surface O bonded to 2 Al, and to O of the species; its own record has a doubt. Its energy was slow to settle, probably as electrons drifted into a level that the hole pulls down, so every functional's value may include some or all of that transfer. Its values, but for PBEsol's, are from a second start, which stops sooner, with less transfer of electrons, and where a transfer is real the first may be the better.", "HSE06": 1.28, "PBEsol": 1.36}, {"member": "H2O", "note": "2p3/2 of surface Al bonded to 4 O, and to O of the species", "r²SCAN": 0.37, "HSE06": 0.38, "PBEsol": 0.35}]}]}